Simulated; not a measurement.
{"property": "binding energies and charge levels of a defect pair", "host": "3C-SiC", "formula": "SiC", "space_group": "F-43m", "defect": "N on a site of C next to a vacancy of C", "symbol": "N_C–v_C", "method": "The defects' values and the gaps are calculated by DFT, and not measured. The main ones are the hybrid HSE06's, with r²SCAN's beside them where those were obtained. The program is the DFT code, a plane-wave PAW code, at 420 eV, with one mean-value k-point in each supercell. In every functional the cell is held at r²SCAN's lattice, and the host's sites and the distances between them are r²SCAN's. At each charge r²SCAN relaxed many starts in the small cell (sites, bonds made or broken, spins and random moves), and the best of those in the main cell. HSE06 then relaxed the best few at the charges that might be stable, with further starts where a carrier might settle on one atom. In the main cell the lowest states' energies add r²SCAN's change from that k-point to a 2×2×2 mesh. Charged cells have Kumagai and Oba's correction (Phys. Rev. B 89, 195205), by our own code, with the static permittivity. Band edges are the perfect crystal's in the same functional, a hybrid's from a coarse mesh plus r²SCAN's change to a fine one, and they aren't shifted to the measured gap. As a check of the size, r²SCAN's lowest structures were relaxed again in the large cell. There is no spin–orbit coupling, dispersion term or vibrational energy. Each run's spin is collinear and fixed. Open shells with no net spin were tried only on dangling bonds in a covalent crystal, or where some moments had turned over by themselves. Holes on separate anions were mostly tried only with parallel spins, so their net spin is undecided.", "known_error": "Against 60 measured levels of pairs, most of them in Si and none a deep one in an oxide, this method's HSE06 missed by 0.09 eV on average and by at most 0.42, so close levels or spins may be in the wrong order, and 14 of the 60 came out metastable or at or beyond a band's edge. Against 18 measured binding energies HSE06 missed by 0.21 eV on average and by at most 0.74, nearly always binding too strongly. Other functionals' values weren't checked against measurements. Levels in wide-gap oxides and nitrides are probably less sure, since they move with the share of exact exchange. The large cell moved about 95% of r²SCAN's levels and bindings by 0.09 eV or less, though it tends to move a layered host's further. Searching 61 defects again, with three times the random moves, found a lower state in HSE06 for 5 of them, by 0.2 to 0.5 eV, and at 7 of 183 stable charges.", "definitions": "The two parts are nearest neighbours of their kinds of site, and an interstitial lies beside its partner or on an atom beside it. A binding energy is the separate parts' energy less the pair's, so it's positive where they attract. At a fixed charge the parts share it in the cheapest way that their counted states allow, which may leave a hole (h⁺) or an electron (e⁻) to the crystal. At a given Fermi level each has its own stable charge, and electrons come and go at that level. A neutral defect is the lowest of its neutral state and its charged ones with their carriers given to the crystal, at the band's edge or self-trapped. Each charge has the lowest sites, shape and spin that were found for it, so a level may join states on unlike sites. Levels are thermodynamic. Stable charges, structures and unlabelled values are HSE06's. A level at or just beyond an edge is of a localised state, and may lie inside the real gap, above all where HSE06's is too narrow. Another functional's values are for the same charges, from its own valence band, and may lie outside its own gap. They're left out where no such state was obtained in it, or its lowest isn't counted. A state isn't counted if a carrier has over 30% of its weight spread on the far half of the atoms, so shallow, hydrogen-like levels are missing, and such a donor or acceptor shows as charged across the gap. Nor is one in which the host breaks down at an extreme charge, by joining its anions with more holes than the parts bring or by further atoms leaving their sites, though most that have a milder charge's shape do count, as do most pairs with v_O at +2. Such states weren't searched in full. A state's energy is its cell's less the perfect cell's, with its electrons exchanged at the valence band's top and no reservoir for its atoms. Its nearest atoms are in Å from its middle. An atom's moment is the spin in its share of the cell, which can be a neighbour's dangling bond's. A small v is a vacancy.", "notes_with_values_in_HSE06_unless_they_name_another_method": [], "band_gap_eV": {"HSE06": 2.23, "r2SCAN": 1.71}, "binding_energies": {"at_fixed_charge": [{"reaction": "N_C(+1) + v_C(+2) → N_C–v_C(+3)", "binding_eV": {"HSE06": -0.89, "r2SCAN": -0.88, "r2SCAN_in_the_large_cell": -0.9}}, {"reaction": "N_C(+1) + v_C(+1) → N_C–v_C(+2)", "binding_eV": {"HSE06": -0.36, "r2SCAN": -0.35, "r2SCAN_in_the_large_cell": -0.36}}, {"reaction": "N_C(+1) + v_C(0) → N_C–v_C(+1)", "binding_eV": {"HSE06": 0.15, "r2SCAN": 0.14, "r2SCAN_in_the_large_cell": 0.14}}, {"reaction": "N_C(+1) + v_C(0) + e⁻ → N_C–v_C(0)", "binding_eV": {"HSE06": 0.47}}, {"reaction": "N_C(+1) + v_C(0) + 2 e⁻ → N_C–v_C(-1)", "binding_eV": {"HSE06": 0.54}}], "by_fermi_level_in_HSE06": [{"fermi_level": "the valence band's top", "reaction": "N_C(+1) + v_C(+2) → N_C–v_C(+3)", "binding_eV": {"HSE06": -0.89}}, {"fermi_level": "mid-gap", "reaction": "N_C(+1) + v_C(+2) → N_C–v_C(+3)", "binding_eV": {"HSE06": -0.89}}, {"fermi_level": "the conduction band's bottom", "reaction": "N_C(+1) + v_C(0) + 2 e⁻ → N_C–v_C(-1)", "binding_eV": {"HSE06": 0.54}}], "between_neutral_defects_in_HSE06": {"binding_eV": {"HSE06": 0.47}, "with_their_carriers_in_the_crystal": ["N_C(+1)"]}, "further_apart_in_r2SCAN": {"charge": 1, "about": "Some pairings beyond nearest neighbours, on the nearest pair's kinds of site, each relaxed once at its spin, with no search. A negative energy means that it's bound more strongly.", "pairings": [{"sites_apart_Å": 4.36, "energy_above_the_nearest_pair_eV": {"r2SCAN": 0.13}}]}}, "stable_charges_in_HSE06": [3, 2, 1, 0, -1], "charge_transition_levels": [{"transition": "(+3/+2)", "above_valence_band_eV": {"HSE06": 1.22, "r2SCAN": 0.77, "r2SCAN_in_the_large_cell": 0.75}, "below_conduction_band_in_HSE06_eV": 1.01}, {"transition": "(+2/+1)", "above_valence_band_eV": {"HSE06": 1.31, "r2SCAN": 1.03, "r2SCAN_in_the_large_cell": 1.01}, "below_conduction_band_in_HSE06_eV": 0.91}, {"transition": "(+1/0)", "above_valence_band_eV": {"HSE06": 1.91, "r2SCAN": 1.41, "r2SCAN_in_the_large_cell": 1.39}, "below_conduction_band_in_HSE06_eV": 0.32}, {"transition": "(0/-1)", "above_valence_band_eV": {"HSE06": 2.16, "r2SCAN": 1.78, "r2SCAN_in_the_large_cell": 1.77}, "below_conduction_band_in_HSE06_eV": 0.07}], "parts_alone": {"N_C": {"stable_charges_in_HSE06": [1], "charge_transition_levels": []}, "v_C": {"stable_charges_in_HSE06": [2, 1, 0], "charge_transition_levels": [{"transition": "(+2/+1)", "above_valence_band_eV": {"HSE06": 1.75, "r2SCAN": 1.3, "r2SCAN_in_the_large_cell": 1.29}, "below_conduction_band_in_HSE06_eV": 0.47}, {"transition": "(+1/0)", "above_valence_band_eV": {"HSE06": 1.82, "r2SCAN": 1.52, "r2SCAN_in_the_large_cell": 1.5}, "below_conduction_band_in_HSE06_eV": 0.41}]}}, "states": [{"method": "HSE06, with r²SCAN's change to the finer mesh in its energy", "charge": 3, "stable_for_fermi_levels_eV": [0.0, 1.22], "net_spin_μB": 0, "structure": "One N lies on a 4-fold site of C, with 4 Si at 1.86 to 1.94 Å. A 4-fold site of C is empty, 3.07 Å from the N.", "energy_eV": {"HSE06": 117.518}, "of_which_Kumagai_Oba_correction_eV": 1.158, "nearest_atoms": ["N 0.00 1.09 1.09", "Si -1.11 0.03 0.03", "Si 1.10 0.00 2.21", "Si 1.10 2.21 0.00", "Si -1.12 2.21 2.21", "Si 1.16 -2.26 0.10", "Si 1.16 0.10 -2.26", "Si -1.21 -2.29 -2.29"]}, {"method": "HSE06, with r²SCAN's change to the finer mesh in its energy", "charge": 2, "stable_for_fermi_levels_eV": [1.22, 1.31], "net_spin_μB": 1, "structure": "One N lies on a 4-fold site of C, with 4 Si at 1.88 to 1.90 Å. A 4-fold site of C is empty, 3.17 Å from the N. Its largest moments, in μB, are 0.32 on Si and 0.23 on Si.", "energy_eV": {"HSE06": 118.735}, "of_which_Kumagai_Oba_correction_eV": 0.496, "nearest_atoms": ["N -1.12 0.00 1.12", "Si -0.04 1.05 0.00", "Si -2.19 1.11 2.19", "Si -2.18 -1.09 -0.02", "Si 0.03 -1.09 2.17", "Si 0.00 -1.10 -2.23", "Si 2.26 -1.10 -0.02", "Si 2.30 1.09 -2.28"]}, {"method": "HSE06, with r²SCAN's change to the finer mesh in its energy", "charge": 1, "stable_for_fermi_levels_eV": [1.31, 1.91], "net_spin_μB": 0, "structure": "One N lies on a 4-fold site of C, with 4 Si at 1.87 to 1.90 Å. A 4-fold site of C is empty, 3.16 Å from the N.", "energy_eV": {"HSE06": 120.047}, "of_which_Kumagai_Oba_correction_eV": 0.107, "nearest_atoms": ["N 1.10 -1.13 -0.01", "Si -0.16 -0.10 0.96", "Si -2.06 -0.10 -0.96", "Si -0.14 2.36 -0.97", "Si -2.10 2.36 1.00", "Si 2.18 -2.18 1.11", "Si -0.01 -2.20 -1.10", "Si 2.15 0.04 -1.07"], "next_state_found": {"method": "HSE06, with r²SCAN's change to the finer mesh in its energy", "higher_by_eV": {"HSE06": 0.15}, "net_spin_μB": 0, "structure": "One N lies on a 4-fold site of C, with 3 Si at 1.80 to 1.81 Å. A 4-fold site of C is empty, 3.23 Å from the N. Of the host's other atoms, these have drawn together: Si–Si from 3.08 to 2.41 Å."}}, {"method": "HSE06, with r²SCAN's change to the finer mesh in its energy", "charge": 0, "stable_for_fermi_levels_eV": [1.91, 2.16], "net_spin_μB": 1, "structure": "One N lies on a 4-fold site of C, with 3 Si at 1.79 to 1.80 Å. A 4-fold site of C is empty, 3.25 Å from the N. Of the host's other atoms, these have drawn together: Si–Si from 3.08 to 2.37 Å. Its largest moments, in μB, are 0.23 on Si, 0.22 on Si and 0.11 on Si.", "energy_eV": {"HSE06": 121.953}, "of_which_Kumagai_Oba_correction_eV": 0, "nearest_atoms": ["N -1.15 -0.07 1.15", "Si 0.56 0.99 -0.57", "Si 0.01 -1.03 2.13", "Si -2.13 -1.03 -0.01", "Si -2.11 1.10 2.11", "Si -0.05 -0.98 -2.19", "Si 2.20 -0.99 0.05", "Si 2.22 1.34 -2.22"]}, {"method": "HSE06, with r²SCAN's change to the finer mesh in its energy", "charge": -1, "stable_for_fermi_levels_eV": [2.16, 2.23], "net_spin_μB": 0, "structure": "One N lies on a 4-fold site of C, with 3 Si at 1.79 Å. A 4-fold site of C is empty, 3.26 Å from the N. Of the host's other atoms, these have drawn together: Si–Si from 3.08 to 2.33 Å, Si–Si from 3.08 to 2.44 Å and Si–Si from 3.08 to 2.45 Å.", "energy_eV": {"HSE06": 124.112}, "of_which_Kumagai_Oba_correction_eV": 0.19, "nearest_atoms": ["N 0.08 -1.15 -1.15", "Si -0.85 0.61 0.62", "Si 1.02 -2.12 0.02", "Si -1.10 -2.10 -2.10", "Si 1.02 0.02 -2.12", "Si 0.90 -0.06 2.18", "Si 0.91 2.19 -0.05", "Si -1.31 2.23 2.23"]}], "search": {"charges_tried": [-3, -2, -1, 0, 1, 2, 3, 4, 5], "r2SCAN_relaxations_in_the_small_cell": 383, "r2SCAN_relaxations_in_the_main_cell": 44, "HSE06_relaxations": 11}, "host_crystal": {"lattice": "relaxed in r²SCAN", "primitive_cell_Å": ["2.1781 -2.1781 0.0000", "-2.1781 0.0000 -2.1781", "2.1781 2.1781 0.0000"], "atoms_Å": ["Si 0.0000 0.0000 0.0000", "C 1.0891 -1.0891 -1.0891"], "static_permittivity_in_r2SCAN_xx_yy_zz": [9.8, 9.8, 9.8], "supercells": {"small": {"atoms": 90, "nearest_image_Å": 10.2}, "main": {"atoms": 216, "nearest_image_Å": 13.1, "matrix": [[-3, 0, 3], [-3, 0, -3], [-3, -6, -3]], "k_point": [0.23, -0.23, -0.25]}, "large": {"atoms": 512, "nearest_image_Å": 17.4}}}, "run_times": ["search of many r²SCAN relaxations, four at a time, in the small cell, 14 runs (89 to 90 atoms): 476 to 868 s each on 16 vCPUs (AMD EPYC).", "r²SCAN relaxation, in the main cell, 46 runs: 47 to 474 s each on 8 vCPUs (AMD EPYC, Intel Xeon).", "HSE06 band edges, in the primitive cell (2 atoms): 6 s on 32 vCPUs (AMD EPYC).", "r²SCAN band edges, in the primitive cell, 2 runs (2 atoms): 4 to 17 s each on 32 vCPUs (AMD EPYC).", "HSE06 relaxation, in the main cell, 12 runs: 5 to 20 s each on one H100.", "r²SCAN single point, in the main cell on 2×2×2 k-points, 15 runs: 55 to 220 s each on 16 vCPUs (AMD EPYC, Intel Xeon).", "r²SCAN single point, in the main cell, 6 runs: 28 to 152 s each on 8 vCPUs (AMD EPYC, Intel Xeon).", "r²SCAN relaxation, in the large cell, 6 runs: 6 to 11 s each on one H100."]}